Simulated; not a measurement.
{"formula": "La8GaSn2", "space_group": "C2/m", "property": "plasma frequency and Fermi velocity", "method": {"name": "r²SCAN", "program": "The DFT code and BoltzTraP2 26.3.1", "known_error": "In our tests on 28 metals, its plasma frequencies missed the measured ones by 13% in the median and were mostly too high, most of all in the magnets Fe and FeSn, at 1.7 and 2.6 times the measured."}, "notes": ["BoltzTraP2 interpolated the bands from 3630 irreducible k-points. The sums over the Fermi surface are at 300 K, without spin–orbit coupling. The plasma frequency is Drude's, unscreened. All electrons are taken to have one mean free path λ, which isn't calculated. Correlations that make electrons heavier are left out.", "These are the figures of the magnetic order that is given, and can change much with that order."], "caution": "The crystal's structure or ground state is in some doubt; see the notes after the results.", "values": {"plasma_frequency_eV": 2.0, "rms_fermi_velocity_1e5_m_per_s": 2.19, "resistivity_times_mean_free_path_1e-16_ohm_m2": 29.3, "lowest_plasma_frequency_eV": 1.79, "highest_plasma_frequency_eV": 2.29, "resistivity_times_mean_free_path_along_best_axis_1e-16_ohm_m2": 22.5, "resistivity_times_mean_free_path_along_worst_axis_1e-16_ohm_m2": 38.0, "spin_polarisation_of_current_percent": 7}, "structure": {"cell": {"a": 19.852, "b": 5.386, "c": 7.079, "beta": 108.22}, "sites": [["La", "4i", 0.0873, 0, 0.4626], ["La", "4i", 0.1548, 0, 0.9902], ["La", "4i", 0.2833, 0, 0.6953], ["La", "4i", 0.4968, 0, 0.2295], ["Ga", "2a", 0, 0, 0], ["Sn", "4i", 0.3291, 0, 0.2704]], "relaxed_in": "r²SCAN", "starting_structure": "a calculated one from the Alexandria database"}, "ground_state": {"method": "r²SCAN", "program": "dft", "energy_above_hull_meV_per_atom": 60, "magnetic_order": "ferromagnetic", "kind_of_order_is_decided_in_this_method": false}, "notes_on_the_results": {"notes": ["The plasma frequency is 2.29 eV at 3° from c, 1.89 along b and 1.79 at 3° from the normal to the bc plane, with a root mean square of 2.00.", "The resistivity times λ is 22.5 × 10⁻¹⁶ Ω m² at 3° from c, 31.4 along b and 38.0 at 3° from the normal to the bc plane, with a harmonic mean of 29.3.", "The mean plasma frequency is 1.47 eV for the majority spin and 1.36 eV for the minority spin, which add in squares. In these sums the two spins have 0.59 and 0.46 states per eV and atom, with root-mean-square velocities of 2.13 and 2.26 × 10⁵ m/s. With one relaxation time, the current's spin polarisation is 7%, in favour of the majority spin.", "The remaining notes are on the crystal's structure and ground state.", "The magnetic order is undecided, since the lowest states are too close to rank with confidence. DFT often gives a metal weak moments that the real one lacks, so this one's may not be real."]}, "run_times": {"this_property": ["r²SCAN single point with band energies, 13 runs (11 atoms, 280 k-points, spin-polarised): from 81 s (bands at 70 k-points) to 2.9 min (bands at 908 k-points) on 16 vCPUs (AMD EPYC), summing to 29 min.", "BoltzTraP2, band interpolation and Boltzmann transport, 4 runs (11 atoms, 17 bands): from 3 s (70 irreducible k-points) to 7 s (1,214 irreducible k-points) on 4 vCPUs (Intel Xeon), summing to 17 s.", "BoltzTraP2, band interpolation and Boltzmann transport (11 atoms, 17 bands, 3,630 irreducible k-points): 84 s on 32 vCPUs (AMD EPYC).", "Together these used 8.4 vCPU-hours."]}}